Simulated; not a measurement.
{"what": "The passage of one Fe atom through monolayer h-BN with a 21.8° tilt boundary of pentagons and heptagons, with B–B bonds.", "series": ["Metals through monolayer h-BN with a 21.8° tilt boundary of pentagons and heptagons, with B–B bonds (the metal changes)", "Fe through openings in monolayer h-BN (the opening changes)"], "method": "Plane-wave PAW DFT in our DFT code, with a smooth cutoff about 510 eV, Gaussian smearing of 0.01 eV, a dipole correction and a search for lower electronic states at each minimum and top. Structures, and every value that names no other method, are from r²SCAN+rVV10 on Γ alone, at its own lattice constant. The values of HSE06+rVV10, rev-vdW-DF2, RPBE are single points at those structures, and not their own minima or saddles. HSE06's rVV10 has our DFT code's own fitted damping. RPBE has no dispersion. The periodic cell is neutral, with one guest, and the sheet free-standing, with no substrate, metal film or field. Energies are static, with no zero-point or thermal terms, and with collinear spin and no spin–orbit coupling.", "search": "The learned potential PET-MAD-S 1.6 proposed the structures: it dropped the atom on up to ten spots of each face (or of one, where they're alike) and put it at 16 random places in the sheet, all within 2.3 Å of the defect's middle, and relaxed 9 ways through, of which 3 had their minima relaxed in DFT. The minima and tops given here were then relaxed in r²SCAN+rVV10, with every atom free and the cell fixed, the tops by a climbing elastic band. The atom was also dropped into the widest channel in r²SCAN+rVV10 itself. The path is the lowest over all those hops, which may be joined through copies by symmetry. Hops that looked far lower than the highest weren't climbed. No path was tried on which the atom stays behind in place of one of the sheet's, so a lower route may exist.", "lab_check": "The barriers are unchecked, as we found no measured one for a metal's passage through a known opening. Against related measurements, mostly on supported sheets or bulk crystals, r²SCAN+rVV10 missed two of our marks. Taking a top under the free atom's energy plus 0.3 eV as passable, it gave 4 of 5 reported outcomes (3 of them inferred with DFT's help), but not the only one that was blocked, Au at bilayer silica. For K on graphene it gave a binding 46% (0.46 eV) stronger, and a height just over 7% lower, than those on graphite, against marks of 25% and 7%. It met our marks on 6 bond lengths in graphene's holes (1.2% off on average; 4 are EXAFS fits of N-doped carbon powders) and on adatoms' sites and magnetism (5 of 6 right, but not Co's site).", "known_errors": "The search can miss a lower path or minimum. A second one, with other random starts and twice the effort, moved 5 of 58 random cases' barriers by over 0.1 eV: one down by 0.4 eV (53%), and four up by 8 to 14%. Another learned potential led DFT to a barrier over 0.1 eV lower in 2 of 27 (by 4 to 5%), and to such a deeper minimum in 1 of 28 (by 7% of its binding). Cells about twice as large moved 10 barriers by 0.05 eV on average (1.5% of their mean, but 45% of the smallest), and their binding energies by up to 7%, though the cases that depend most on the k-mesh weren't among them. In 4 cases VASP, on the same structures, differed by up to 0.02 eV in the barrier (at most 8%) and up to 0.13 eV in the binding energy (29% of that one).", "definitions": "A minimum counts if the guest has pulled none of the sheet's atoms from its place and lies within 3.1 Å of the defect's axis, or else only where no other was found. A landing is the lowest such one that an atom dropped from that side relaxed into, which can lie within the sheet, or at which the proposed paths stopped at over 0.5 Å from the middle on that side, if the way from there has the same top. A barrier is the path's top over that landing, so it leaves out the energy to get away again afterwards. The binding energy is the free atom's and the empty sheet's, less that of the deepest minimum that counts, which needn't lie on the path. A height is over the sheet's middle plane, as that lies about the atom. The solid metal is bcc Fe.", "empty_sheet": {"cell": "B48N48", "unstrained_lattice_constant_A": 2.499, "faces_are_alike": false, "widest_straight_channel_radius_to_the_nuclei_A": 1.59, "buckling_A": 2.13, "cell_moment_muB": {"r²SCAN+rVV10": 0.0, "HSE06+rVV10": 0.0, "rev-vdW-DF2": 0.0, "RPBE": 0.0}, "highest_filled_and_lowest_empty_level_from_the_upper_vacuum_eV": {"r²SCAN+rVV10": [-5.38, -2.05], "HSE06+rVV10": [-5.95, -1.81]}, "about": "The cell holds two opposed boundaries, 9.7 Å apart, and its sides were relaxed before the guest came. The second has the other element's like bonds, and the levels can be its."}, "free_atom_moment_muB": {"r²SCAN+rVV10": 4.0, "HSE06+rVV10": 4.0, "rev-vdW-DF2": 4.0, "RPBE": 4.0}, "outcome": "In r²SCAN+rVV10 the cell's moment is 4 μB at the upper landing and 2 at the top, so the barrier assumes that the spin changes freely on the way.", "energies": {"barrier_from_above_eV": {"r²SCAN+rVV10": 1.83, "HSE06+rVV10": 2.36, "rev-vdW-DF2": 1.41, "RPBE": 1.49}, "barrier_from_below_eV": {"r²SCAN+rVV10": 1.61, "HSE06+rVV10": 2.21, "rev-vdW-DF2": 1.1, "RPBE": 1.09}, "binding_energy_eV": {"r²SCAN+rVV10": 1.2, "HSE06+rVV10": 0.61, "rev-vdW-DF2": 1.11, "RPBE": 0.68}, "top_over_the_free_atom_eV": {"r²SCAN+rVV10": 0.63, "HSE06+rVV10": 1.76, "rev-vdW-DF2": 0.3, "RPBE": 0.82}, "deepest_minimum_over_the_solid_metal_eV": {"r²SCAN+rVV10": 3.69}, "top_over_the_solid_metal_eV": {"r²SCAN+rVV10": 5.52}, "deepest_minimum_over_an_adatom_on_the_perfect_sheet_eV": {"r²SCAN+rVV10": -0.8, "HSE06+rVV10": -0.61, "rev-vdW-DF2": -0.82, "RPBE": -0.83}, "top_over_an_adatom_on_the_perfect_sheet_eV": {"r²SCAN+rVV10": 1.03, "HSE06+rVV10": 1.75, "rev-vdW-DF2": 0.59, "RPBE": 0.67}}, "agreement": {"barrier_from_above": "The 4 functionals span 0.95 eV (52% of r²SCAN+rVV10's value), and agree on the sign.", "binding_energy": "The 4 functionals span 0.59 eV (49% of r²SCAN+rVV10's value), and agree on the sign.", "top_over_the_free_atom": "The 4 functionals span 1.46 eV (232% of r²SCAN+rVV10's value), and agree on the sign."}, "rates": {"about": "log₁₀ of the passages a second of an atom at the upper landing, by Arrhenius's law with an assumed, and not calculated, attempt frequency of 10¹³ per second. It leaves out getting away on the far side, and the atom's leaving by easier ways.", "at_100_C": {"r²SCAN+rVV10": -11.7, "HSE06+rVV10": -18.9, "rev-vdW-DF2": -6.0, "RPBE": -7.1, "spread_in_decades": 12.8}, "at_400_C": {"r²SCAN+rVV10": -0.7, "HSE06+rVV10": -4.7, "rev-vdW-DF2": 2.4, "RPBE": 1.8, "spread_in_decades": 7.1}}, "landing_from_above": {"height_A": 1.83, "nearest_neighbours_A": {"B": [2.13, 2.13]}, "guest_hirshfeld_moment_muB": 3.69, "guest_bader_charge_e": 0.28, "largest_move_of_a_sheet_atom_A": 0.19, "cell_moment_muB": {"r²SCAN+rVV10": 4.0, "HSE06+rVV10": 4.0, "rev-vdW-DF2": 4.0, "RPBE": 4.0}, "highest_filled_and_lowest_empty_level_from_the_upper_vacuum_eV": {"r²SCAN+rVV10": [-4.08, -2.47], "HSE06+rVV10": [-4.1, -2.18]}}, "landing_from_below": {"height_A": -1.77, "nearest_neighbours_A": {"B": [2.31, 2.34, 2.34], "N": [2.33, 2.33]}, "guest_hirshfeld_moment_muB": 3.94, "guest_bader_charge_e": 0.31, "largest_move_of_a_sheet_atom_A": 0.04, "cell_moment_muB": {"r²SCAN+rVV10": 4.0, "HSE06+rVV10": 4.0, "rev-vdW-DF2": 4.0, "RPBE": 4.0}, "highest_filled_and_lowest_empty_level_from_the_upper_vacuum_eV": {"r²SCAN+rVV10": [-4.16, -2.52], "HSE06+rVV10": [-4.32, -2.19]}}, "top_of_the_path": {"height_A": 0.33, "nearest_neighbours_A": {"N": [1.77, 2.01], "B": [1.81, 1.92, 2.05, 2.3]}, "guest_hirshfeld_moment_muB": 2.03, "guest_bader_charge_e": 0.59, "sheet_bonds_opened": ["B–N from 1.52 to 2.77 Å"], "largest_move_of_a_sheet_atom_A": 1.21, "cell_moment_muB": {"r²SCAN+rVV10": 2.0, "HSE06+rVV10": 2.0, "rev-vdW-DF2": 2.0, "RPBE": 2.0}, "highest_filled_and_lowest_empty_level_from_the_upper_vacuum_eV": {"r²SCAN+rVV10": [-4.07, -2.56], "HSE06+rVV10": [-4.67, -2.02]}, "energy_of_bending_the_sheet_alone_eV": 4.85}, "path": {"about": "From above to below, in r²SCAN+rVV10. Energies count from the landing from above, and the images' include the smearing's entropy.", "steps": [{"minimum_eV": 0.0, "height_A": 1.83, "nearest_neighbours_A": {"B": [2.13, 2.13]}}, {"hop": "climbed", "top_eV": 1.83, "images_height_A": [1.83, 1.74, 1.28, 0.33, -0.65, -0.95, -1.56, -1.68], "images_eV": [0.0, 0.29, 1.12, 1.83, 1.54, 1.45, 0.62, 0.37], "images_cell_moment_muB": [4.0, 4.0, 2.0, 2.0, 2.0, 2.0, 4.0, 4.0]}, {"minimum_eV": 0.37, "height_A": -1.68, "nearest_neighbours_A": {"B": [2.43, 2.43, 2.45, 2.45], "N": [2.44, 2.44, 2.44]}}, {"hop": "climbed", "top_eV": 0.41, "images_height_A": [-1.68, -1.75, -1.9, -1.98, -1.93, -1.83, -1.77], "images_eV": [0.37, 0.38, 0.41, 0.38, 0.34, 0.25, 0.22], "images_cell_moment_muB": [4.0, 4.0, 4.0, 4.0, 4.0, 4.0, 4.0]}, {"minimum_eV": 0.22, "height_A": -1.77, "nearest_neighbours_A": {"B": [2.31, 2.34, 2.34], "N": [2.33, 2.33]}}], "crosses_this_far_from_the_axis_A": 0.4}, "structures": {"about": "Cartesian positions in Å, from r²SCAN+rVV10, of the guest and of 24 of the sheet's atoms about its way.", "cell": [[13.252, 0.0, 0.0], [0.0, 19.331, 0.0], [0.0, 0.0, 14.0]], "empty": ["N 2.84 1.18 1.08", "B 0.93 -3.14 0.40", "B 1.44 0.83 1.02", "B 1.44 -0.83 1.02", "N 0.45 -1.79 0.70", "B 3.67 0.00 1.03", "N 2.84 -1.18 1.08", "N 2.35 -3.44 0.35", "B 3.33 -2.42 0.64", "B -0.96 -1.41 0.66", "N -3.78 -1.18 1.08", "B -3.30 -2.42 0.64", "N -1.87 -2.55 0.48", "B -2.95 0.00 1.03", "N -1.51 0.00 0.80", "N -3.78 1.18 1.08", "B -3.30 2.42 0.64", "N 0.00 -4.20 0.11", "B -1.41 -3.88 0.17", "N -1.87 2.55 0.48", "B -1.41 3.88 0.17", "N 0.45 1.79 0.70", "B -0.96 1.41 0.66", "B 0.93 3.14 0.40"], "landing_from_above": ["Fe 0.09 0.00 2.62", "N 2.85 1.18 1.15", "B 0.93 -3.13 0.37", "B 1.44 0.86 1.20", "B 1.44 -0.86 1.21", "N 0.45 -1.78 0.68", "B 3.68 0.00 1.09", "N 2.85 -1.17 1.16", "N 2.35 -3.42 0.35", "B 3.32 -2.40 0.66", "B -0.96 -1.42 0.63", "N -3.77 -1.18 1.12", "B -3.30 -2.41 0.64", "N -1.88 -2.54 0.43", "B -2.95 0.00 1.08", "N -1.49 0.00 0.85", "N -3.77 1.18 1.11", "B -3.30 2.41 0.62", "N 0.00 -4.18 0.06", "B -1.41 -3.88 0.13", "N -1.88 2.54 0.41", "B -1.41 3.88 0.10", "N 0.45 1.79 0.67", "B -0.96 1.42 0.62", "B 0.93 3.13 0.35"], "landing_from_below": ["Fe 2.42 0.00 -0.91", "N 2.85 1.17 1.06", "B 0.93 -3.14 0.41", "B 1.42 0.82 1.05", "B 1.42 -0.82 1.05", "N 0.44 -1.80 0.72", "B 3.70 0.00 1.02", "N 2.85 -1.17 1.06", "N 2.35 -3.45 0.37", "B 3.33 -2.43 0.63", "B -0.97 -1.41 0.67", "N -3.78 -1.18 1.09", "B -3.30 -2.42 0.64", "N -1.87 -2.55 0.48", "B -2.95 0.00 1.03", "N -1.51 0.00 0.80", "N -3.78 1.18 1.08", "B -3.30 2.42 0.64", "N 0.00 -4.20 0.12", "B -1.41 -3.89 0.17", "N -1.87 2.55 0.47", "B -1.41 3.89 0.17", "N 0.44 1.80 0.71", "B -0.97 1.41 0.67", "B 0.93 3.14 0.41"], "top_of_the_path": ["Fe -0.22 -0.31 1.59", "N 2.82 1.14 1.02", "B 1.04 -3.36 0.76", "B 1.43 0.88 1.30", "B 1.58 -0.99 1.48", "N 0.60 -2.13 1.36", "B 3.69 -0.01 0.98", "N 2.95 -1.22 1.21", "N 2.45 -3.54 0.49", "B 3.40 -2.47 0.71", "B -0.84 -2.02 1.55", "N -3.73 -1.13 1.31", "B -3.27 -2.47 1.07", "N -1.87 -2.89 1.19", "B -3.03 0.20 1.49", "N -1.72 0.60 1.83", "N -3.91 1.29 1.14", "B -3.39 2.55 0.76", "N 0.05 -4.37 0.46", "B -1.38 -4.12 0.61", "N -1.97 2.82 0.80", "B -1.46 4.05 0.29", "N 0.41 1.96 1.15", "B -1.10 1.79 1.29", "B 0.89 3.23 0.60"]}, "run_times": ["relaxation with r²SCAN+rVV10 in our DFT code (2 atoms): 4 s on 8 vCPUs (AMD EPYC).", "starting structures, relaxed by the learned potential PET-MAD-S 1.6 (96 atoms): 117 s on 4 vCPUs (AMD EPYC).", "relaxation with r²SCAN+rVV10 in our DFT code (96 atoms): 33 s on 16 vCPUs (AMD EPYC).", "r²SCAN+rVV10 relaxations in our DFT code, with searches for lower electronic states, 16 runs (96 to 97 atoms): 25 to 1,927 s each on 16 vCPUs (AMD EPYC, Intel Xeon).", "a search for resting places and paths, by the learned potential PET-MAD-S 1.6 (97 atoms): 1,144 s on 8 vCPUs (Intel Xeon).", "r²SCAN+rVV10 climbing elastic band in our DFT code, with a search for lower electronic states at its top, 5 runs (97 atoms): 964 to 2,646 s each on 16 vCPUs (AMD EPYC, Intel Xeon).", "single points in our DFT code, with searches for lower electronic states, by r²SCAN+rVV10, rev-vdW-DF2, RPBE, 5 runs (1 to 97 atoms): 63 to 396 s each on 16 vCPUs (AMD EPYC).", "HSE06+rVV10 single point in our DFT code, started from r²SCAN+rVV10's, with searches for lower electronic states, 5 runs (1 to 97 atoms): 18 to 39 s each on one H200.", "single points in our DFT code, with searches for lower electronic states, by r²SCAN+rVV10 (96 atoms): 72 s on 16 vCPUs (AMD EPYC).", "r²SCAN+rVV10 relaxation of the solid metal in our DFT code (1 atoms): 9 s on 8 vCPUs (AMD EPYC)."]}